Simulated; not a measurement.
{"formula": "Rh4CuGa5", "space_group": "P4/mmm", "property": "Bader charges", "method": {"name": "r²SCAN, with Bader's analysis of the density", "program": "our DFT code", "known_error": "In our tests on over 100 crystals, our DFT code's and VASP's mean charges of an element differed by 0.01 e in the median, and by about 0.3 e at most, in perchlorates, where our DFT code's match a calculation with all the electrons."}, "notes": ["Sites are numbered by element in the order of the structure's list, and are given only where an element's atoms differ by 0.05 e or more.", "A Bader charge is not an oxidation state: in a salt it's usually smaller, and in an alloy it also counts how the atoms share the space.", "Our own script averages the atoms' charges, and gives any maximum of the density on a bond between two like atoms of a non-metal or metalloid to those atoms.", "Electrons between the atoms, as in an electride, count as an atom's unless the density has a maximum there."], "values": {"mean_charges_e": {"Rh": -0.67, "Cu": -0.17, "Ga": 0.57}, "charges_of_unlike_sites_e": {"Ga1": 0.67, "Ga2": 0.43, "Ga3": 0.66}, "mean_basin_volumes_Å3": {"Rh": 16.3, "Cu": 12.4, "Ga": 11.4}}, "structure": {"cell": {"a": 2.998, "c": 14.982}, "sites": [["Rh", "2g", 0, 0, 0.1975], ["Rh", "2g", 0, 0, 0.3997], ["Cu", "1a", 0, 0, 0], ["Ga", "1d", 0.5, 0.5, 0.5], ["Ga", "2h", 0.5, 0.5, 0.0965], ["Ga", "2h", 0.5, 0.5, 0.2979]], "relaxed_in": "r²SCAN", "starting_structure": "a calculated one from the Alexandria database"}, "ground_state": {"method": "r²SCAN", "program": "our DFT code", "energy_above_hull_meV_per_atom": 40, "magnetic_order": "none"}, "run_times": {"this_property": ["Our DFT code, r²SCAN single point with Bader charges (10 atoms, 676 k-points): 30 s on 4 vCPUs (AMD EPYC)."]}}